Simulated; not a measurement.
{"formula": "C12H15N5O5", "space_group": "P-1", "property": "orbital make-up of the electronic states", "method": {"name": "r²SCAN+rVV10, with Löwdin's projections of the states", "program": "our DFT code", "known_error": "In our tests on 61 crystals, our DFT code and VASP agreed within 0.05 eV on a centre and 1 point on a share nine times in ten, but another choice of orbitals often changes a share by 10 to 60% of itself, and typically moves a centre by 0.1 eV, or by 0.3 for an early metal's d and 0.7 for a metal's p."}, "notes": ["Our DFT code projects the states on free atoms' orbitals, made orthogonal by Löwdin's method, and our own script averages over energy, so counts and shares are approximate.", "A shell's centre is the mean energy of the middle 80% of its filled states, over all its element's atoms, and its marks are the means around their 10% and 90% points. Its count includes its share of the bonds, so a formally empty shell has one too.", "What a shell has below the lowest energy that is counted, as in the 2s bands of N, O and F, is left out, so its count can be short.", "Energies are from the valence-band top, and states are counted down to −12 eV. A shell may have gaps between its marks, so its centre is a mean and needn't be a level. Weight in a distant band can pull a mark far out, and the centre too.", "The shares of the highest filled and the lowest empty state are means over any states that are degenerate with them. Those within 0.3 eV can differ, since a flatter band nearby can outweigh that state.", "The rest of the states lies in shells that aren't named, such as most elements' outer s, or in no orbital, as between the atoms."], "caution": "The crystal's structure or ground state is in some doubt; see the notes after the results.", "structure": {"cell": {"a": 7.702, "b": 8.099, "c": 12.029, "alpha": 72.9, "beta": 79.88, "gamma": 62.84}, "sites": [["C", "2i", -0.0053, 0.4235, 0.2464], ["C", "2i", 0.0589, 0.4284, 0.6967], ["C", "2i", 0.0576, 0.7293, 0.6923], ["C", "2i", 0.1566, 0.4316, 0.5895], ["C", "2i", 0.1522, 0.732, 0.5812], ["C", "2i", 0.2038, 0.5843, 0.53], ["C", "2i", 0.2819, 0.9909, 0.9195], ["C", "2i", 0.3609, 0.1345, 0.9034], ["C", "2i", 0.3836, 0.8441, 0.8501], ["C", "2i", 0.4606, 0.2128, 0.3405], ["C", "2i", 0.4593, 0.6917, 0.224], ["C", "2i", 0.4727, 0.9499, 0.2781], ["H", "2i", -0.017, 0.6864, 0.2609], ["H", "2i", 0.0961, 0.6374, 0.0065], ["H", "2i", 0.1934, 0.3143, 0.5503], ["H", "2i", 0.1426, 0.318, 0.1047], ["H", "2i", 0.13, 0.0711, 0.8923], ["H", "2i", 0.1836, 0.853, 0.5371], ["H", "2i", 0.2758, 0.5892, 0.4442], ["H", "2i", 0.2921, 0.5266, 0.079], ["H", "2i", 0.2736, 0.9225, 1.0116], ["H", "2i", 0.303, 0.2707, 0.3571], ["H", "2i", 0.3002, 0.7525, 0.2312], ["H", "2i", 0.5058, 0.3277, 0.3071], ["H", "2i", 0.4675, 0.8793, 0.579], ["H", "2i", 0.4815, 0.4045, 0.6932], ["H", "2i", 0.4834, 0.3843, 0.8445], ["O", "2i", 0.0688, 0.0111, 0.6855], ["O", "2i", 0.0738, 0.1082, 0.1631], ["O", "2i", 0.3227, 0.231, 0.9732], ["O", "2i", 0.375, 0.6906, 0.8787], ["O", "2i", 0.3846, 0.9122, 0.3688], ["N", "2i", 0.0156, 0.8852, 0.7398], ["N", "2i", 0.0921, 0.4301, 0.1418], ["N", "2i", 0.1437, 0.5824, 0.089], ["N", "2i", 0.4771, 0.1555, 0.8047], ["N", "2i", 0.4793, 0.8972, 0.7475]], "relaxed_in": "r²SCAN+rVV10", "starting_structure": "a measured one from the Crystallography Open Database"}, "values": {"filled_shells": {"C 2p": {"electrons_per_atom": 2.6, "centre_eV": -5.63, "lower_mark_eV": -9.3, "upper_mark_eV": -2.0}, "H 1s": {"electrons_per_atom": 0.6, "centre_eV": -5.97, "lower_mark_eV": -9.2, "upper_mark_eV": -3.4}, "O 2p": {"electrons_per_atom": 4.5, "centre_eV": -3.91, "lower_mark_eV": -8.0, "upper_mark_eV": -1.5}, "N 2p": {"electrons_per_atom": 3.0, "centre_eV": -5.73, "lower_mark_eV": -9.6, "upper_mark_eV": -1.2}}, "shares_within_0.3_eV_of_the_valence_band_top_percent": {"C 2p": 54, "N 2p": 36, "O 2p": 7, "H 1s": 2, "the rest": 1}, "shares_within_0.3_eV_of_the_conduction_band_bottom_percent": {"O 2p": 36, "N 2p": 31, "C 2p": 30, "H 1s": 1, "the rest": 3}, "shares_of_the_highest_filled_state_percent": {"C 2p": 55, "N 2p": 37, "O 2p": 6, "H 1s": 2, "the rest": 1}, "shares_of_the_lowest_empty_state_percent": {"O 2p": 35, "C 2p": 32, "N 2p": 29, "H 1s": 1, "the rest": 3}}, "ground_state": {"method": "r²SCAN+rVV10", "program": "our DFT code", "energy_above_hull_meV_per_atom": 290, "magnetic_order": "none"}, "notes_on_the_results": {"notes": ["The remaining notes are on the crystal's structure and ground state.", "Its volume ends 8% smaller and its cell's c ends 7% shorter than in the measured structure from which it began. The calculation leaves out thermal and zero-point expansion.", "In our tests on crystals of molecules, so narrow a gap in r²SCAN+rVV10 was typically 25 to 40% narrower than HSE06's, which may itself be too narrow."]}, "run_times": {"this_property": ["Our DFT code, r²SCAN+rVV10 single point with density of states (74 atoms, 48 k-points, 320-point k-mesh for the density of states): 9.4 min on 16 vCPUs (Intel Xeon)."]}}